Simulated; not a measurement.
{"formula": "Mg4Pt7Ge6", "space_group": "Im-3m", "property": "electric field gradients and quadrupole couplings", "method": {"name": "r²SCAN", "program": "dft", "known_error": "These runs use's own PAW data, which differ from the ground state's."}, "notes": ["The gradients are for atoms at rest. Vzz is the tensor's principal value of largest size. A coupling is the size of eQVzz/h, for the isotope's tabulated quadrupole moment Q (Stone, IAEA, INDC(NDS)-0833, 2021). A site's number counts its element's sites in the structure's order.", "Spin–orbit coupling is left out, which can move the gradients at and beside Pt. In our tests it moved some heavy elements' by next to nothing, and Bi's in Bi₂Se₃ by over half."], "caution": "Some of these results are doubtful; see the notes after them.", "structure": {"cell": {"a": 8.211}, "sites": [["Mg", "8c", 0.25, 0.25, 0.25], ["Pt", "2a", 0, 0, 0], ["Pt", "12d", 0.25, 0, 0.5], ["Ge", "12e", 0.3137, 0, 0]], "relaxed_in": "r²SCAN", "starting_structure": "a guess, made by putting other elements into another crystal's structure, and relaxing or resizing it with learned potentials"}, "values": {"sites": {"Mg": {"Vzz_1e21_V_per_m2": 2.97, "asymmetry": 0.0, "isotope": "25Mg", "quadrupole_coupling_size_MHz": 14.3, "highest_NQR_line_MHz": 4.28}, "Pt1": {"Vzz_1e21_V_per_m2": 0.0}, "Pt2": {"Vzz_1e21_V_per_m2": 2.31, "asymmetry": 0.0, "Vzz_axis": "along ⟨100⟩"}, "Ge": {"Vzz_1e21_V_per_m2": -2.29, "asymmetry": 0.0, "isotope": "73Ge", "quadrupole_coupling_size_MHz": 10.9, "highest_NQR_line_MHz": 1.81}}}, "ground_state": {"method": "r²SCAN", "program": "dft", "energy_above_hull_meV_per_atom": 0, "magnetic_order": "none"}, "notes_on_the_results": {"notes": ["By Löwdin's projections in the DFT code, Pt2's d orbitals hold 9.08 electrons, and dxy + dx²−y² − (dxz + dyz)/2 − dz² is +0.17, with z along the axis of Vzz. These counts move charge from anions to cations, so they compare only between sites with like neighbours, and to about 0.03 electron. A positive imbalance makes Vzz more positive, but uneven p orbitals, which aren't counted, often outweigh it.", "The gradient at Pt2 is what is left of large parts that cancel.", "At Mg and Ge, a coarser mesh of k-points may change the gradient by up to a quarter, or by 0.04 × 10²¹ V/m² where it is small.", "We haven't compared a gradient at Pt2 with measurement, so the known error doesn't cover it."]}, "run_times": {"this_property": ["r²SCAN single point with electric field gradients (17 atoms, 9×9×9 k-mesh): 22 s on 4 vCPUs (Intel Xeon).", "r²SCAN single point with electric field gradients on a coarser k-mesh as a check (17 atoms, 7×7×7 k-mesh): 43 s on 4 vCPUs (Intel Xeon).", "r²SCAN single point (17 atoms, 7×7×7 k-mesh): 34 s on 4 vCPUs (Intel Xeon).", "Together these used 6.6 vCPU-minutes."]}}